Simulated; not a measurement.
{"formula": "Cu2FeGaO4", "space_group": "P-3m1", "property": "Bader charges", "method": {"name": "r²SCAN+U (U = 2.5 eV on Fe), with Bader's analysis of the density", "program": "our DFT code", "known_error": "In our tests on over 100 crystals, our DFT code's and VASP's mean charges of an element differed by 0.01 e in the median, and by about 0.3 e at most, in perchlorates, where our DFT code's match a calculation with all the electrons."}, "notes": ["A Bader charge is not an oxidation state: in a salt it's usually smaller, and in an alloy it also counts how the atoms share the space.", "Our own script averages the atoms' charges, and gives any maximum of the density on a bond between two like atoms of a non-metal or metalloid to those atoms.", "The remaining notes are on the crystal's structure and ground state.", "r²SCAN binds monovalent Cu in oxides too weakly against divalent Cu and the metal, by about 0.1 eV for each Cu atom in our test against measurement. So it makes Cu₂O unstable against CuO and Cu, though the real one is stable.", "In our tests on oxides, the gap in r²SCAN with a U missed measured ones by 0.5 eV on average, and was about as often too wide as too narrow.", "r²SCAN+U can choose the wrong magnetic order, or give one to a crystal that really has none."], "structure": {"cell": {"a": 3, "c": 11.439}, "sites": [["Cu", "2d", "1/3", "2/3", 0.2511], ["Fe", "1a", 0, 0, 0], ["Ga", "1b", 0, 0, 0.5], ["O", "2d", "1/3", "2/3", 0.0915], ["O", "2d", "1/3", "2/3", 0.4129]], "relaxed_in": "r²SCAN+U (U = 2.5 eV on Fe)", "starting_structure": "a calculated one from the Open Quantum Materials Database"}, "values": {"mean_charges_e": {"Cu": 0.6, "Fe": 1.9, "Ga": 1.99, "O": -1.27}, "mean_basin_volumes_Å3": {"Cu": 14.4, "Fe": 7.5, "Ga": 7.1, "O": 11.4}}, "ground_state": {"method": "r²SCAN+U", "program": "our DFT code", "energy_above_hull_meV_per_atom": 9, "magnetic_order": "antiferromagnetic"}, "run_times": {"this_property": ["Our DFT code, r²SCAN+U single point with Bader charges (32 atoms, 192 k-points, spin-polarised): 92 s on 16 vCPUs (AMD EPYC)."]}}